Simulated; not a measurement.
{"film": "amorphous In–Zn oxide (In:Zn = 5:1)", "defect": "an oxygen vacancy", "method": "Plane-wave PAW DFT in VASP 6.6.1, with the potentials In_d, Ga_d_GW, Zn, O and H, at 450 eV, in a periodic amorphous cell of about 72 metal atoms, made self-consistent at the one k-point (¼, ¼, ¼). Each run begins with a rough one in PBEsol, which in a charged cell gives a BRMIX warning, as it starts from neutral atoms. Every run is a single point at a structure that r²SCAN relaxed in our DFT code, in a cell that a learned potential had quenched. A defect's structure is a minimum from a search about one site. It needn't be the lowest there, nor its charge the stable one. The cell has one defect for about 100 O, and a uniform background cancels any charge. Its O are matched to the perfect film's by the least movement, which also names any vacant site, and a distance from the defect is from the nearest of that site and its H. The O K edge is the absorption of X-rays by one O's 1s electron, in the dipole approximation, as the mean of three polarisations. The cell is made self-consistent, without spin, with a whole 1s electron or half of one taken from that O and from the cell, in the meta-GGA r²SCAN or LAK. With that density held, the empty levels are found at four special k-points. A line's energy is its level, plus the cost in total energy of the whole hole in the same functional, plus one constant for each method, which puts crystalline ZnO's highest peak at 537.6 eV, the median of seven published spectra, which span 1.1 eV. Lines are Gaussians, 1 eV wide at half height, and there are no vibrations or excitations of a second electron. Everything is for 528 to 548 eV. The edge is where the cross-section first reaches 0.25 Mb, the mean energy is weighted by it, and a peak is a maximum that stands out by 3% of the highest. An initial-state shift is the depth of r²SCAN's 1s level with no hole, less the mean in the perfect cell. For that, the levels of the half of the atoms that lie furthest from the defect are aligned with the perfect cell's. The O is the hydroxyl's, or at a vacancy the one within 4 Å whose level the vacancy changes most, up or down. It's compared with the O at the same site of the perfect film. A film's spectrum would be the mean over all its O. In, Ga and Zn count as bonded to O within 2.65, 2.35 and 2.5 Å, and to H within 2.45, 2.2 and 2.25, and H to O within 1.3.", "film's_making": "The film is modelled by 7 cubic, periodic and stoichiometric cells of 174 atoms, with no surface and no hydrogen of their own. A learned potential cooled each from a melt, at 30 K/ps from 1,900 to 700 K, at no pressure. Most compositions were cooled more slowly, but those like this one then tend to crystallise. 1 more of this film's cells was dropped for beginning to crystallise. r²SCAN relaxed the cells to zero pressure, though a cube keeps a shear stress of about 1 GPa, and aged them: it put a vacancy (neutral, and +2) or a proton at each O, or a hydride beside each metal atom, relaxed, undid that and relaxed again, and kept any form that was over 0.04 eV lower with no O–O or metal–metal bond. A wider search can still find lower ones. A sputtered or ALD film isn't made so, and its structure may differ.", "known_errors": "At three sites in r²SCAN with a whole hole, a 3×3×3 mesh in place of the four k-points changed the cross-section by 1% on average, and moved the edge and peaks by at most 0.1 eV, though a faint peak can come or go. No larger cell was tried, and no second code has repeated a spectrum.", "lab_check": "Six measured peaks of crystalline β-Ga₂O₃, In₂O₃ and Mg(OH)₂ were compared with our nearest ones. On the scale that we had fixed beforehand, from the highest peaks of ZnO and MgO, r²SCAN's with a whole hole were 1.0 eV off on average, or 30% of the peaks' spacing, which misses our bar of 15%. That matched different peaks of MgO, so after seeing the spectra we set the scale here on ZnO alone. On it the miss is 0.5 eV (15%) with a whole hole in either functional, which is no fresh test. Half a hole does as well on the oxides, but gives no separate first peak in the hydroxide. The heights weren't checked, and we found no measured spectrum of a film like these or of a defect.", "series": "O K edges: oxygen vacancies in amorphous In–Zn oxide (In:Zn = 5:1)", "cell": {"name": "cell 4, site 96", "atoms_with_no_defect": "In60 Zn12 O102", "side_Å": 13.25, "film's_density_g/cm³": 6.63}, "charge": "0", "metals_about_the_vacant_site_in_the_perfect_film": "In4", "atoms_within_4_Å_of_the_defect_or_described_below,_by_their_numbers_in_this_cell,_xyz_in_Å": "the vacant site: 0.00 0.00 0.00; In 38: 0.03 -1.18 1.44; In 31: -0.54 2.01 1.04; O 131: 0.73 2.23 -0.61; In 11: 2.31 0.55 -0.77; In 50: -0.07 -1.08 -2.42; O 123: 2.78 -0.53 0.99; O 152: 1.36 0.46 -2.65; O 84: 0.42 -2.76 -1.21; O 153: -2.16 -1.72 1.30; O 109: 1.13 1.70 2.29; O 132: -2.52 1.77 0.31; O 119: -2.13 -1.27 -1.89; Zn 71: -2.81 0.56 -1.25; O 102: -1.79 1.42 -2.61; In 39: -2.97 0.25 1.84; O 108: 0.04 -0.65 3.56; O 146: 0.96 -3.00 1.91; In 44: -0.46 3.04 -2.17; O 124: -1.70 1.71 2.93", "about_this_form": ["In r²SCAN this form's highest filled level lies over the conduction edge or within 0.3 eV of it, so in a larger cell the band may take its electrons."], "O": "atom 131", "is": "the most changed O within 4 Å", "neighbours_(and_how_many_O_each_metal_has)": "In at 2.10 Å (5 O), In at 2.12 Å (5 O), In at 2.30 Å (6 O), In at 2.31 Å (5 O)", "from_the_defect_Å": 2.43, "in_the_perfect_film": "In at 2.07 Å (5 O), In at 2.10 Å (6 O), In at 2.17 Å (6 O), In at 2.38 Å (6 O)", "moved_from_there_Å": 0.21, "initial-state_shift_in_r²SCAN_eV": 0.2, "of_which_the_change_from_the_perfect_film_eV": 0.45, "absorption_in_the_perfect_film": {"cross-section_in_Mb_at_every_0.5_eV_from_528_eV": {"r²SCAN, whole hole": "0.00 0.00 0.00 0.00 0.01 0.05 0.11 0.22 0.42 0.73 0.96 0.96 0.75 0.52 0.54 0.70 0.73 0.62 0.58 0.58 0.61 0.66 0.72 0.77 0.70 0.62 0.53 0.45 0.39 0.38 0.37 0.35 0.33 0.32 0.31 0.32 0.31 0.34 0.37 0.38 0.39", "r²SCAN, half a hole": "0.00 0.00 0.00 0.02 0.04 0.09 0.15 0.26 0.44 0.73 0.98 1.02 0.80 0.63 0.66 0.78 0.79 0.73 0.69 0.69 0.74 0.79 0.87 0.87 0.83 0.79 0.69 0.57 0.51 0.50 0.44 0.39 0.38 0.37 0.37 0.35 0.36 0.39 0.40 0.42 0.45", "LAK, whole hole": "0.00 0.00 0.00 0.00 0.02 0.05 0.11 0.22 0.42 0.71 0.92 0.91 0.73 0.53 0.57 0.71 0.69 0.59 0.56 0.55 0.58 0.62 0.68 0.73 0.66 0.58 0.51 0.44 0.39 0.38 0.38 0.35 0.32 0.31 0.30 0.31 0.31 0.34 0.37 0.38 0.40"}, "peaks_in_eV_(and_Mb)": {"r²SCAN, whole hole": "533.2 (0.99), 535.8 (0.74), 539.4 (0.77)", "r²SCAN, half a hole": "533.3 (1.04), 535.7 (0.81), 539.2 (0.88)", "LAK, whole hole": "533.2 (0.94), 535.7 (0.72), 539.5 (0.73)"}, "edge_eV": {"r²SCAN, whole hole": 531.59, "r²SCAN, half a hole": 531.48, "LAK, whole hole": 531.58}, "mean_energy_eV": {"r²SCAN, whole hole": 538.47, "r²SCAN, half a hole": 538.57, "LAK, whole hole": 538.48}}, "absorption_with_the_defect": {"cross-section_in_Mb_at_every_0.5_eV_from_528_eV": {"r²SCAN, whole hole": "0.00 0.00 0.00 0.00 0.02 0.07 0.15 0.31 0.50 0.80 1.04 0.94 0.75 0.59 0.64 0.79 0.75 0.64 0.57 0.55 0.58 0.59 0.58 0.63 0.62 0.54 0.47 0.40 0.36 0.33 0.33 0.31 0.30 0.31 0.30 0.29 0.30 0.32 0.33 0.35 0.37", "r²SCAN, half a hole": "0.00 0.00 0.00 0.03 0.08 0.13 0.23 0.36 0.56 0.87 1.04 1.02 0.81 0.72 0.82 0.89 0.88 0.78 0.71 0.72 0.72 0.70 0.75 0.77 0.71 0.67 0.60 0.49 0.43 0.42 0.39 0.36 0.36 0.35 0.33 0.33 0.34 0.35 0.36 0.38 0.42", "LAK, whole hole": "0.00 0.00 0.00 0.00 0.03 0.08 0.16 0.32 0.50 0.77 0.99 0.89 0.74 0.60 0.68 0.80 0.72 0.60 0.54 0.52 0.55 0.55 0.55 0.59 0.59 0.52 0.45 0.40 0.36 0.33 0.33 0.31 0.30 0.31 0.30 0.29 0.30 0.31 0.33 0.35 0.38"}, "peaks_in_eV_(and_Mb)": {"r²SCAN, whole hole": "533.0 (1.04), 535.6 (0.80), 539.7 (0.64)", "r²SCAN, half a hole": "533.2 (1.05), 535.7 (0.90), 539.3 (0.78)", "LAK, whole hole": "533.0 (0.99), 535.5 (0.80), 539.7 (0.60)"}, "edge_eV": {"r²SCAN, whole hole": 531.34, "r²SCAN, half a hole": 531.07, "LAK, whole hole": 531.3}, "mean_energy_eV": {"r²SCAN, whole hole": 538.12, "r²SCAN, half a hole": 538.1, "LAK, whole hole": 538.12}}, "change_from_the_perfect_film_eV": {"edge": {"r²SCAN, whole hole": -0.25, "r²SCAN, half a hole": -0.4, "LAK, whole hole": -0.27}, "mean energy": {"r²SCAN, whole hole": -0.35, "r²SCAN, half a hole": -0.47, "LAK, whole hole": -0.36}}, "run_times": ["r²SCAN ground state, with core levels and field gradients, in VASP, 2 runs (173 to 174 atoms): 573 to 699 s each on 16 vCPUs (AMD EPYC, Intel Xeon).", "r²SCAN single point with a core hole, and its absorption at that density, in VASP, 2 runs (173 to 174 atoms): 1,832 to 2,359 s each on 16 vCPUs (AMD EPYC, Intel Xeon).", "r²SCAN single point with half a core hole, and its absorption at that density, in VASP, 2 runs (173 to 174 atoms): 1,829 to 3,107 s each on 16 vCPUs (AMD EPYC).", "LAK single point with a core hole, and its absorption at that density, in VASP, 2 runs (173 to 174 atoms): 2,106 to 3,091 s each on 16 vCPUs (Intel Xeon).", "LAK ground state, with core levels and field gradients, in VASP, 2 runs (173 to 174 atoms): 756 to 857 s each on 16 vCPUs (AMD EPYC, Intel Xeon)."]}